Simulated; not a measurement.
{"material": "amorphous In₂Si₂O₇ on GaN", "family": "amorphous insulators on GaN and silicon carbide", "design": {"channel": "GaN", "host": "In", "guest": "Si", "share": 0.5, "nitrogen": 0}, "what": "one cell of amorphous In₂Si₂O₇", "formula": "In22O77Si22", "method": "Quenched from the melt with the learned potential PET-MAD, which also gave the vibrations, and relaxed with its cell in r²SCAN (our DFT code). The gap with vibrations is from one snapshot, so its difference from the gap at rest is noisy. A gap is at Γ. It passes over one filled level for every 20 anions, and up to as many empty ones that are spread over fewer than ten atoms. The optical permittivity is from r²SCAN in VASP.", "check_against_measurements": {"summary": "Barriers for holes were compared with 18 photoemission values from three groups, mostly of simple oxides on GaN. A change of insulator within one group's values was 0.63 eV off, against 1.03 eV for predicting no change, but among the metal oxides alone it was hardly better than predicting no change. Barriers for electrons failed the same check (1.6 eV off, no better than no change), and oxynitrides, the interface's own dipole and the other properties are unchecked.", "properties": {"barrier for holes": {"bar": "missed, with an error in a change of 0.63 eV, where 0.5 was allowed and predicting no change gives 1.03", "least_change_taken_as_resolved": "0.65 eV"}}, "failed": {"barrier for electrons": "an error in a change of 1.63 eV, against a bar of 0.50 and 1.60 for predicting no change"}}, "known_limit": "Against 12 measured cases on GaN and SiC, ten of this method's conduction edges were within about 0.8 eV, as often high as low. MgO's was about 3 eV too low, and that of an oxide of Al and Ti 1.5 eV too high. So a change in the barrier for electrons between insulators was no better than predicting none.", "caveats": ["By our own rule, a cell is partly crystallised if its cations' strongest Bragg peak is over half a perfect crystal's. Glassy ones have 0.15 to 0.4 of it, and some lie between.", "The hybrid's gaps of these glasses can miss those of real films by about 2 eV either way. Silica's is 9.9 eV against a measured 8.9 (Afanas'ev and Stesmans, 2000), and MgO's barriers on GaN are 2.3 eV for holes and 0.1 for electrons, against a measured 1.2 and 2.8 (Supardan and colleagues, 2019)."], "quench_ps": 14.1, "partly_crystallised": false, "density_g_cm3": 4.157, "optical_permittivity_zz": 2.91, "gap_ev": {"r2scan": 2.879, "hse06": 3.951, "dielectric_dependent_pbe0": 5.617, "dielectric_dependent_pbe0_with_vibrations": 5.49}, "cations": {"In": {"anions_around": 5.318, "median_bond_angstrom": 2.139}, "Si": {"anions_around": 4.0, "median_bond_angstrom": 1.631}}, "largest_force_left_ev_angstrom": 0.031, "structure_from_learned_potential": {"lattice_angstrom": [[12.172, 0.0, 0.0], [0.0, 12.172, 0.0], [0.0, 0.0, 12.172]], "sites_fractional": [["O", 0.3643, 0.3262, 0.2776], ["O", 0.5792, 0.8509, 0.0101], ["O", 0.4834, 0.0324, 0.8925], ["O", 0.5038, 0.8822, 0.4302], ["O", 0.897, 0.7866, 0.9803], ["O", 0.2218, 0.8654, 0.4803], ["O", 0.2249, 0.8443, 0.2766], ["Si", 0.1562, 0.5535, 0.4315], ["O", 0.7667, 0.7176, 0.7118], ["O", 0.6783, 0.4952, 0.065], ["O", 0.9712, 0.1259, 0.8167], ["O", 0.2805, 0.113, 0.8788], ["O", 0.6273, 0.1636, 0.3206], ["O", 0.5396, 0.7487, 0.7389], ["In", 0.1661, 0.6478, 0.6943], ["O", 0.0781, 0.8048, 0.644], ["Si", 0.432, 0.0435, 0.1641], ["In", 0.4844, 0.0242, 0.5894], ["O", 0.3025, 0.5105, 0.16], ["Si", 0.0779, 0.8549, 0.7692], ["O", 0.3442, 0.5885, 0.9513], ["Si", 0.5238, 0.6439, 0.2776], ["Si", 0.1851, 0.4133, 0.8588], ["In", 0.8585, 0.0622, 0.2691], ["Si", 0.5753, 0.4442, 0.1294], ["O", 0.0233, 0.857, 0.3757], ["In", 0.3522, 0.2386, 0.7706], ["O", 0.3986, 0.6778, 0.3055], ["O", 0.8604, 0.1916, 0.6317], ["In", 0.0887, 0.3228, 0.0665], ["In", 0.9356, 0.2852, 0.7795], ["In", 0.8083, 0.1557, 0.9776], ["O", 0.1375, 0.9737, 0.7543], ["O", 0.8282, 0.3144, 0.9195], ["Si", 0.9057, 0.7955, 0.3412], ["O", 0.253, 0.4954, 0.364], ["In", 0.9532, 0.0467, 0.6662], ["O", 0.9474, 0.8846, 0.796], ["O", 0.6163, 0.3217, 0.1686], ["O", 0.1902, 0.2571, 0.4577], ["Si", 0.149, 0.2132, 0.5767], ["O", 0.7063, 0.2678, 0.4942], ["In", 0.2726, 0.7402, 0.937], ["O", 0.8377, 0.1092, 0.4318], ["O", 0.6462, 0.8085, 0.5559], ["In", 0.1127, 0.0951, 0.9114], ["O", 0.4887, 0.2228, 0.4822], ["O", 0.9868, 0.6134, 0.6627], ["O", 0.5306, 0.1264, 0.1311], ["Si", 0.5408, 0.7637, 0.4775], ["In", 0.9897, 0.6966, 0.0828], ["O", 0.0728, 0.3028, 0.6411], ["In", 0.2268, 0.9849, 0.6064], ["In", 0.0083, 0.3446, 0.314], ["O", 0.4813, 0.9213, 0.1951], ["O", 0.3098, 0.8967, 0.8928], ["O", 0.8953, 0.4326, 0.7174], ["O", 0.6665, 0.1221, 0.8788], ["Si", 0.3548, 0.0116, 0.9306], ["O", 0.3901, 0.8993, 0.6617], ["O", 0.1223, 0.7528, 0.8421], ["In", 0.9971, 0.4471, 0.5777], ["Si", 0.6098, 0.1872, 0.451], ["O", 0.815, 0.9022, 0.3295], ["O", 0.9148, 0.3194, 0.4598], ["O", 0.0395, 0.4876, 0.412], ["O", 0.2534, 0.1695, 0.6514], ["Si", 0.541, 0.147, 0.8425], ["In", 0.6553, 0.9441, 0.9025], ["O", 0.1582, 0.6958, 0.075], ["O", 0.1713, 0.5426, 0.5623], ["O", 0.9217, 0.7237, 0.233], ["O", 0.2746, 0.3838, 0.7696], ["O", 0.3671, 0.0753, 0.2758], ["Si", 0.4197, 0.767, 0.6786], ["O", 0.9527, 0.3928, 0.1527], ["O", 0.32, 0.7063, 0.7399], ["In", 0.3425, 0.2055, 0.3955], ["O", 0.1239, 0.5259, 0.8223], ["Si", 0.6286, 0.1929, 0.1914], ["O", 0.8198, 0.9837, 0.9498], ["O", 0.9996, 0.182, 0.2565], ["Si", 0.833, 0.2234, 0.5049], ["O", 0.5448, 0.5181, 0.238], ["O", 0.503, 0.1399, 0.7123], ["O", 0.351, 0.0283, 0.0624], ["Si", 0.5052, 0.8151, 0.1106], ["O", 0.3834, 0.7702, 0.0791], ["Si", 0.9277, 0.904, 0.9333], ["O", 0.1469, 0.6785, 0.385], ["O", 0.9644, 0.1774, 0.0403], ["In", 0.9035, 0.7554, 0.6098], ["O", 0.0847, 0.0928, 0.563], ["Si", 0.6598, 0.792, 0.6949], ["O", 0.3442, 0.0474, 0.4906], ["O", 0.6285, 0.0635, 0.5091], ["O", 0.7482, 0.1445, 0.1489], ["O", 0.9777, 0.9979, 0.1686], ["O", 0.571, 0.7242, 0.182], ["O", 0.4656, 0.4335, 0.0521], ["O", 0.1565, 0.3647, 0.2217], ["O", 0.668, 0.9172, 0.7388], ["In", 0.8288, 0.4334, 0.0432], ["In", 0.3552, 0.9226, 0.3639], ["Si", 0.1472, 0.8132, 0.3837], ["In", 0.7491, 0.9477, 0.4818], ["O", 0.8637, 0.73, 0.448], ["In", 0.2761, 0.6963, 0.1946], ["O", 0.2432, 0.4062, 0.9861], ["O", 0.481, 0.256, 0.8817], ["Si", 0.346, 0.4875, 0.0313], ["O", 0.0878, 0.3212, 0.8897], ["O", 0.9311, 0.5585, 0.9831], ["O", 0.1509, 0.1495, 0.0891], ["Si", 0.2743, 0.4178, 0.2582], ["In", 0.9456, 0.5624, 0.819], ["O", 0.445, 0.7148, 0.5562], ["O", 0.8703, 0.9241, 0.5912], ["Si", 0.0312, 0.1155, 0.1413], ["O", 0.0464, 0.9509, 0.9672], ["O", 0.5882, 0.6739, 0.3927]]}, "structure_after_r2scan": {"lattice_angstrom": [[11.79, 0.392, -0.088], [0.392, 12.211, -0.059], [-0.088, -0.059, 12.155]], "sites_fractional": [["O", 0.3699, 0.3146, 0.2703], ["O", 0.5918, 0.8342, 0.014], ["O", 0.4813, 0.0306, 0.8915], ["O", 0.5377, 0.8662, 0.4279], ["O", 0.9027, 0.7736, 0.9503], ["O", 0.2319, 0.8486, 0.4776], ["O", 0.2242, 0.8474, 0.2723], ["Si", 0.1755, 0.5565, 0.436], ["O", 0.7888, 0.7076, 0.7285], ["O", 0.6723, 0.4909, 0.0797], ["O", 0.949, 0.1297, 0.8078], ["O", 0.2667, 0.114, 0.8831], ["O", 0.6268, 0.1466, 0.3189], ["O", 0.5476, 0.7448, 0.7505], ["In", 0.1713, 0.6432, 0.7009], ["O", 0.0783, 0.8131, 0.6335], ["Si", 0.4373, 0.0343, 0.1635], ["In", 0.4727, 0.0454, 0.5908], ["O", 0.3047, 0.5141, 0.1622], ["Si", 0.0774, 0.8613, 0.7592], ["O", 0.3417, 0.583, 0.9467], ["Si", 0.5314, 0.6384, 0.2866], ["Si", 0.1688, 0.4227, 0.8614], ["In", 0.8726, 0.072, 0.2786], ["Si", 0.5711, 0.4357, 0.1381], ["O", 0.0209, 0.8509, 0.3793], ["In", 0.3344, 0.2391, 0.7746], ["O", 0.406, 0.6972, 0.3111], ["O", 0.8453, 0.2202, 0.6294], ["In", 0.0998, 0.3246, 0.0725], ["In", 0.9245, 0.2986, 0.78], ["In", 0.8198, 0.1513, 0.9764], ["O", 0.1411, 0.9741, 0.7508], ["O", 0.8208, 0.3106, 0.9231], ["Si", 0.9021, 0.8045, 0.3276], ["O", 0.2774, 0.4903, 0.372], ["In", 0.922, 0.0596, 0.6479], ["O", 0.9425, 0.897, 0.7855], ["O", 0.613, 0.3122, 0.1775], ["O", 0.1701, 0.2497, 0.4483], ["Si", 0.139, 0.2102, 0.572], ["O", 0.6854, 0.2753, 0.482], ["In", 0.2755, 0.7421, 0.9354], ["O", 0.8498, 0.129, 0.4366], ["O", 0.6604, 0.7832, 0.5736], ["In", 0.0968, 0.083, 0.8983], ["O", 0.4732, 0.2069, 0.4794], ["O", 0.9903, 0.6176, 0.6467], ["O", 0.5362, 0.1129, 0.1281], ["Si", 0.5563, 0.7469, 0.4893], ["In", 0.9858, 0.6848, 0.0716], ["O", 0.0637, 0.3058, 0.6378], ["In", 0.221, 0.9739, 0.597], ["In", 0.0109, 0.3569, 0.3194], ["O", 0.4896, 0.9095, 0.1955], ["O", 0.3128, 0.8958, 0.8945], ["O", 0.8819, 0.451, 0.7211], ["O", 0.6642, 0.1212, 0.8892], ["Si", 0.3507, 0.011, 0.9316], ["O", 0.3967, 0.906, 0.6633], ["O", 0.1225, 0.7577, 0.8329], ["In", 0.9793, 0.4537, 0.5779], ["Si", 0.6032, 0.1797, 0.4472], ["O", 0.8121, 0.9165, 0.3111], ["O", 0.8952, 0.3469, 0.4572], ["O", 0.0563, 0.4917, 0.4267], ["O", 0.2549, 0.1677, 0.6414], ["Si", 0.5343, 0.149, 0.8512], ["In", 0.655, 0.9434, 0.9164], ["O", 0.1581, 0.6977, 0.0686], ["O", 0.2118, 0.567, 0.5604], ["O", 0.9226, 0.729, 0.2221], ["O", 0.2597, 0.3904, 0.7697], ["O", 0.3732, 0.0634, 0.2765], ["Si", 0.4251, 0.7729, 0.6853], ["O", 0.955, 0.4002, 0.1514], ["O", 0.3252, 0.7149, 0.7446], ["In", 0.3269, 0.1955, 0.3814], ["O", 0.1069, 0.5391, 0.8268], ["Si", 0.6312, 0.1823, 0.1907], ["O", 0.8226, 0.9779, 0.9633], ["O", 0.9869, 0.2019, 0.2544], ["Si", 0.8218, 0.2451, 0.4991], ["O", 0.533, 0.5115, 0.2459], ["O", 0.4995, 0.1495, 0.719], ["O", 0.3509, 0.0238, 0.0632], ["Si", 0.5172, 0.7999, 0.1136], ["O", 0.3935, 0.7569, 0.0801], ["Si", 0.9298, 0.8968, 0.9237], ["O", 0.1563, 0.6727, 0.3664], ["O", 0.9912, 0.1616, 0.033], ["In", 0.9091, 0.7649, 0.5935], ["O", 0.0747, 0.0928, 0.5646], ["Si", 0.6711, 0.7829, 0.7124], ["O", 0.3374, 0.0328, 0.4805], ["O", 0.6309, 0.0616, 0.5139], ["O", 0.7576, 0.1403, 0.1476], ["O", 0.0128, 0.0072, 0.1913], ["O", 0.5872, 0.7111, 0.1924], ["O", 0.4639, 0.4233, 0.054], ["O", 0.1574, 0.3854, 0.2286], ["O", 0.6795, 0.9062, 0.7551], ["In", 0.8278, 0.4351, 0.039], ["In", 0.3715, 0.9031, 0.3589], ["Si", 0.1527, 0.8079, 0.3782], ["In", 0.722, 0.9194, 0.4604], ["O", 0.8416, 0.7512, 0.4332], ["In", 0.2764, 0.6957, 0.1933], ["O", 0.2349, 0.4126, 0.9879], ["O", 0.4601, 0.2523, 0.8956], ["Si", 0.3424, 0.4866, 0.0308], ["O", 0.0763, 0.3313, 0.8915], ["O", 0.9181, 0.5582, 0.9746], ["O", 0.1728, 0.1719, 0.1322], ["Si", 0.284, 0.4195, 0.2598], ["In", 0.9159, 0.5957, 0.8093], ["O", 0.4502, 0.7185, 0.5621], ["O", 0.8503, 0.9291, 0.5775], ["Si", 0.0514, 0.1249, 0.1563], ["O", 0.0503, 0.938, 0.9629], ["O", 0.599, 0.6506, 0.4049]]}, "run_times": ["r²SCAN and HSE06 on the channel's crystal in our DFT code (4 atoms): 11 s on 16 vCPUs (Intel Xeon).", "melt, quench and vibrations of the glass with PET-MAD, 6 runs (121 atoms): 1,505 to 3,036 s each on 4 vCPUs (AMD EPYC, Intel Xeon).", "r²SCAN relaxation of the glass in our DFT code, 6 runs (121 atoms): 483 to 802 s each on 16 vCPUs (AMD EPYC, Intel Xeon).", "levels of the glass in our DFT code, once with HSE06 and twice with dielectric-dependent PBE0, 6 runs (121 atoms): 249 to 633 s each on 16 vCPUs (AMD EPYC, Intel Xeon).", "melt and quench of the insulator on the channel with PET-MAD, 10 runs (298 atoms): 911 to 1,715 s each on 16 vCPUs (AMD EPYC, Intel Xeon).", "r²SCAN relaxation of the stack in our DFT code, 10 runs (388 atoms): 369 to 1,154 s each on 16 vCPUs (AMD EPYC, Intel Xeon)."]}